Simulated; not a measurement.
{"formula": "LiOH·H2O", "space_group": "C2/m", "property": "band gap", "method": {"name": "HSE06, without phonons or spin–orbit coupling, but for the values that name the coupling", "program": "dft"}, "notes": ["Coordinates of k are in the reciprocal axes of the conventional cell."], "caution": "The crystal's structure or ground state is in some doubt; see the notes after the results.", "structure": {"cell": {"a": 7.25, "b": 8.208, "c": 3.127, "beta": 109.18}, "sites": [["Li", "4g", 0, 0.1524, 0], ["O", "4h", 0, 0.2934, 0.5], ["O", "4i", 0.2158, 0, 0.0976], ["H", "4i", 0.2396, 0, 0.8108], ["H", "8j", 0.1127, 0.3686, 0.6457]], "relaxed_in": "r²SCAN+rVV10", "starting_structure": "a measured one from the Crystallography Open Database"}, "values": {"band_gap_eV": 6.8, "gap_type": "indirect", "valence_top_at": "zone-boundary point k = (1, 0, −0.5)", "conduction_bottom_at": "Γ", "least_direct_gap_eV": 6.97, "least_direct_gap_at": "Γ", "band_gap_with_spin_orbit_eV": 6.8}, "ground_state": {"method": "r²SCAN+rVV10", "program": "dft", "energy_above_hull_meV_per_atom": 0, "band_gap_eV": 5.47, "magnetic_order": "none"}, "notes_on_the_results": {"notes": ["Spin–orbit coupling doesn't change the gap in r²SCAN on this structure, and so is taken not to change HSE06's.", "The remaining notes are on the crystal's structure and ground state.", "Learned potentials relaxed some other structures of this formula and put them higher, and DFT didn't calculate them, so one may still be lower."], "on_the_method": {"known_error": "In our tests on 19 crystals other than halides to which it gave over 6 eV, HSE06 missed the measured gap, mostly an edge of absorption, by 0.65 eV on average, and was usually too narrow."}}, "run_times": {"this_property": ["HSE06 single point with band energies (12 atoms, 81 k-points, bands at 6 k-points): 8 s on 16 vCPUs (AMD EPYC).", "r²SCAN single point, 2 runs (12 atoms): 5 s (112 k-points) and 10 s (432 k-points) on 4 vCPUs (AMD EPYC).", "r²SCAN single point with band energies (12 atoms, 112 k-points, bands at 209 k-points): 7 s on 16 vCPUs (AMD EPYC).", "r²SCAN single point with band energies (12 atoms, 112 k-points, bands at 20 k-points): 6 s on 4 vCPUs (AMD EPYC).", "r²SCAN+SOC single point with band energies (12 atoms, 112 k-points, with a search for the band edges over many further k-points): 6 s on 16 vCPUs (AMD EPYC).", "Together these used 7.0 vCPU-minutes.", "Of these, the runs added for a study of the band edges with spin–orbit coupling (methods run: r²SCAN, r²SCAN+SOC) used 4.9 vCPU-minutes.", "A calculation may also rest on runs that weren't added for it."]}}